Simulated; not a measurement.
{"formula": "KBe2B3O7", "space_group": "C2/c", "property": "Seebeck coefficient against doping and temperature", "of": {"carriers": "holes"}, "method": {"name": "Boltzmann equation at a constant relaxation time, on r²SCAN's bands with spin–orbit coupling", "program": "The DFT code and BoltzTraP2 26.3.1", "known_error": "In our only tests with gaps over 1 eV in r²SCAN, on three oxides and TiCoSb, whose gaps reach 2.2 eV, it fell short of all 14 measured coefficients, typically by a third."}, "notes": ["BoltzTraP2 interpolated the bands from 200 k-points that symmetry leaves distinct, and misses further points near the edges by about 1 meV.", "Each mass is that of one parabolic band with as many holes and the same conductivity or Seebeck coefficient.", "The values without an axis are for grains of all orientations side by side. In so low a symmetry the axes are the conductivity's principal ones, which are found anew at each doping and temperature.", "While one sign of carrier conducts, the coefficient depends on how the relaxation time changes with energy, and not on its length. The second set of values has scattering in proportion to the density of states, which in doped crystals missed measurements by more, nearly always falling short, and sometimes had the wrong sign.", "Doping only moves the Fermi level in the static crystal's bands, which is crude at 10²¹ per cm³. Phonon drag and polarons are left out, and whether the crystal can be so doped or so heated isn't calculated.", "The remaining notes are on the crystal's structure and ground state.", "The gap in r²SCAN is typically 20 to 30% too narrow, by our tests."], "caution": "Some of these results are doubtful; see the notes after them.", "structure": {"cell": {"a": 10.395, "b": 8.984, "c": 6.531, "beta": 114.71}, "sites": [["K", "4e", 0, 0.1777, 0.25], ["Be", "8f", 0.1545, 0.2097, 0.843], ["B", "4e", 0, 0.5502, 0.25], ["B", "8f", 0.2485, 0.0193, 0.1836], ["O", "4e", 0, 0.7024, 0.25], ["O", "8f", 0.1142, 0.4661, 0.2643], ["O", "8f", 0.1502, 0.0705, 0.6969], ["O", "8f", 0.2211, 0.1658, 0.1174]], "relaxed_in": "r²SCAN", "starting_structure": "a measured one from the Crystallography Open Database"}, "values": {"net_doping_per_cm3": [1e+18, 1e+19, 1e+20, 1e+21], "seebeck_coefficient_microvolt_per_K": {"300 K": [723, 524, 328, 143], "600 K": [797, 599, 401, 206], "900 K": [835, 637, 439, 242]}, "seebeck_coefficient_with_scattering_by_density_of_states_microvolt_per_K": {"300 K": [665, 467, 271, 94], "600 K": [755, 557, 359, 169], "900 K": [808, 610, 412, 219]}, "seebeck_coefficient_by_axis_microvolt_per_K": {"best conducting": {"300 K": [732, 534, 337, 153], "600 K": [801, 602, 404, 208], "900 K": [835, 636, 438, 240]}, "second": {"300 K": [695, 496, 299, 111], "600 K": [774, 575, 378, 186], "900 K": [826, 628, 430, 238]}, "third": {"300 K": [726, 527, 330, 139], "600 K": [812, 614, 416, 222], "900 K": [853, 654, 456, 258]}}, "conductivity_over_relaxation_time_1e18_per_ohm_m_s": {"300 K": [0.0069, 0.069, 0.68, 5.9], "600 K": [0.0047, 0.047, 0.46, 4.2], "900 K": [0.0035, 0.035, 0.35, 3.3]}, "conductivity_over_relaxation_time_by_axis_1e18_per_ohm_m_s": {"best conducting": {"300 K": [0.014, 0.14, 1.4, 12], "600 K": [0.01, 0.1, 0.99, 9.2], "900 K": [0.0076, 0.076, 0.75, 7.1]}, "second": {"300 K": [0.0048, 0.048, 0.46, 3.5], "600 K": [0.0026, 0.026, 0.25, 2.2], "900 K": [0.0018, 0.018, 0.18, 1.6]}, "third": {"300 K": [0.0021, 0.021, 0.21, 1.8], "600 K": [0.0015, 0.015, 0.15, 1.4], "900 K": [0.0012, 0.012, 0.12, 1.2]}}, "fermi_level_below_the_valence_band_top_eV": {"300 K": [-0.16, -0.1, -0.04, 0.04], "600 K": [-0.38, -0.26, -0.14, -0.01], "900 K": [-0.61, -0.44, -0.26, -0.07]}, "conductivity_mass_in_electron_masses": {"300 K": [4.1, 4.1, 4.1, 4.7], "600 K": [6.0, 6.0, 6.1, 6.6], "900 K": [8.0, 8.0, 8.0, 8.5]}, "seebeck_mass_in_electron_masses": {"300 K": [5.9, 5.9, 5.9, 5.7], "600 K": [5.2, 5.2, 5.2, 5.0], "900 K": [4.7, 4.7, 4.7, 4.6]}, "highest_power_factor_over_relaxation_time_1e10_W_per_m_K2_s": {"300 K": 12, "600 K": 18, "900 K": 19}, "doping_at_that_power_factor_per_cm3": {"300 K": 7e+20, "600 K": 1e+21, "900 K": 1e+21}, "seebeck_coefficient_at_that_power_factor_microvolt_per_K": {"300 K": 169, "600 K": 206, "900 K": 242}, "gap_of_these_bands_eV": 6.17}, "ground_state": {"method": "r²SCAN", "program": "dft", "energy_above_hull_meV_per_atom": 8, "magnetic_order": "none"}, "notes_on_the_results": {"notes": ["The bands have a gap of 6.17 eV, against a gap of 6.17 eV without spin–orbit coupling.", "Within 0.3 eV of their top, the valence bands have maxima at a point near k = (0, 0.5, 0) (2 valleys), at a point near k = (0, 0.63, 0.5) (2 valleys, 0.12 eV lower) and at the zone-boundary point k = (1, 0, −0.5) (one valley, 0.28 eV lower). Here k is in the reciprocal axes of the conventional cell. Valleys with a barrier of under 15 meV between them count as one.", "The highest power factor is sought among the dopings of 10¹⁷ to 10²¹ per cm³ that give the coefficient the carriers' own sign, and leave the Fermi level within 0.5 eV of the gap. At 600 and 900 K it is still rising at one of those limits."]}, "run_times": {"this_property": ["r²SCAN+SOC single point with band energies, 3 runs (26 atoms, 36 k-points): from 30 s (bands at 44 k-points) to 87 s (bands at 164 k-points) on 16 vCPUs (Intel Xeon), summing to 2.5 min.", "BoltzTraP2, band interpolation and Boltzmann transport (26 atoms, 14 bands, 200 irreducible k-points): 6 s on 4 vCPUs (AMD EPYC).", "BoltzTraP2, band interpolation and search for valleys (26 atoms, 14 bands, 200 irreducible k-points): 3 s on 4 vCPUs (AMD EPYC).", "Together these used 40 vCPU-minutes."]}}